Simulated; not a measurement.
{"material": "amorphous Hf₇₀Nb₃₀ oxide", "nominal_atomic_percent": {"Hf": 22.22, "Nb": 9.52, "O": 68.25}, "how_its_cells_were_made": "The learned potential PET-MAD-S 1.6 cooled 6 melts of about 104 atoms (starting temperature 4000 to 4500 K) at 89 to 99 K/ps, with its pressure corrected to DFT's, to 45% of their starting temperature, and then to 300 K in a few ps. VASP, in r²SCAN+rVV10 without spin, then relaxed each glass's atoms and volume at 0 K. Springs kept the hot anions from pairing. So fast a quench leaves more disorder than a real glass has, and the composition may really crystallise or unmix.", "cell": "Number 2 of 6. One cell's values scatter about the glass's.", "atoms_in_the_cell": {"Hf": 23, "Nb": 10, "O": 71}, "structure": {"method": "A learned potential's quench, last relaxed in r²SCAN+rVV10 by our DFT code.", "cubic_cell_side_angstrom": 10.984, "positions_angstrom": {"Hf": [[5.93, 8.57, 7.12], [2.34, 2.05, 2.71], [1.53, 5.53, 6.56], [3.08, 7.06, 0.9], [7.47, 2.52, 2.99], [0.94, 6.92, 3.86], [6.81, 10.21, 3.95], [2.84, 4.29, 10.19], [4.82, 9.7, 9.97], [8.46, 10.2, 8.08], [5.03, 1.26, 0.96], [4.2, 7.6, 4.1], [9.72, 4.6, 5.2], [4.71, 5.51, 7.39], [8.16, 10.82, 0.35], [4.6, 4.24, 2.3], [2.35, 7.96, 8.84], [7.52, 7.22, 9.69], [7.34, 3.54, 10.58], [4.27, 3.06, 5.29], [6.79, 5.86, 4.59], [9.73, 7.22, 7.12], [9.26, 2.3, 8.36]], "Nb": [[10.54, 10.36, 3.16], [10.44, 2.73, 0.39], [10.94, 5.47, 9.5], [6.61, 7.8, 1.76], [9.2, 5.95, 1.6], [3.01, 10.49, 4.1], [9.03, 1.18, 5.39], [0.67, 10.57, 6.87], [6.14, 1.45, 8.25], [2.55, 0.73, 9.1]], "O": [[4.34, 4.45, 8.99], [0.73, 4.13, 10.92], [4.17, 8.86, 8.19], [1.55, 9.89, 8.61], [10.69, 1.62, 9.94], [10.03, 6.03, 3.25], [0.52, 7.1, 8.41], [2.54, 8.74, 3.48], [1.34, 0.17, 3.11], [3.76, 0.54, 2.46], [9.22, 6.38, 8.97], [8.49, 1.91, 0.77], [6.2, 3.25, 1.34], [7.04, 9.72, 5.91], [2.09, 6.32, 10.21], [3.16, 8.6, 10.58], [2.44, 2.38, 9.75], [5.26, 2.15, 6.82], [10.79, 0.21, 5.14], [7.36, 3.09, 8.53], [2.66, 6.6, 4.92], [7.89, 8.18, 7.76], [3.07, 1.43, 4.74], [4.23, 0.55, 8.42], [7.74, 1.05, 7.08], [0.3, 7.24, 5.79], [5.76, 4.63, 5.89], [4.74, 9.78, 4.46], [5.72, 2.16, 10.07], [1.81, 6.42, 2.16], [10.19, 9.23, 7.27], [3.56, 0.14, 10.79], [3.17, 4.28, 6.39], [9.43, 2.18, 3.83], [5.96, 6.82, 8.35], [6.5, 8.0, 3.76], [9.98, 0.62, 7.39], [3.09, 3.71, 3.54], [8.99, 4.12, 1.28], [1.52, 1.15, 7.48], [5.96, 8.16, 10.81], [9.49, 3.86, 9.73], [8.84, 10.4, 4.09], [7.1, 5.42, 10.51], [6.13, 10.79, 0.06], [6.33, 10.3, 8.42], [3.02, 6.64, 7.52], [8.23, 0.83, 9.46], [8.5, 6.28, 5.68], [10.5, 6.26, 0.28], [8.28, 7.46, 0.71], [7.31, 6.07, 2.44], [1.4, 4.57, 8.54], [7.37, 9.49, 1.98], [8.51, 9.36, 9.95], [7.93, 4.24, 4.14], [5.28, 7.18, 5.83], [9.88, 10.69, 1.48], [3.49, 2.79, 1.14], [0.56, 2.29, 1.81], [5.58, 3.06, 3.71], [4.62, 7.86, 2.01], [2.08, 10.0, 5.76], [4.95, 5.78, 3.52], [0.67, 4.83, 4.78], [4.04, 5.34, 0.67], [10.88, 8.6, 3.18], [6.5, 0.79, 2.36], [7.24, 1.23, 4.65], [10.44, 5.16, 7.08], [9.45, 2.89, 6.33]]}}, "density": {"method": "The volume that VASP's r²SCAN+rVV10 gave after the learned potential's quench.", "known_error": "It was 4% from the measured density (root mean square) in 45 oxide glasses and dense films.", "g_per_cm3": 7.73}, "thermal_conductivity": {"method": "Calculated by the harmonic theory of Allen and Feldman, in r²SCAN+rVV10 without spin, by our plane-wave PAW DFT code. That relaxed the cell's atoms again at its volume, to 0.003 eV/Å, and found its force constants by perturbation theory, at 500 eV and Γ. They were interpolated to 4×4×4 wavevectors, with the long-ranged forces of the Born charges. A mode's diffusivity sums its couplings to the others by the heat flux, and we gave that sum's delta function a Gaussian's standard deviation of 1.1 meV, which is four spacings of the lower half of the modes. The modes have Bose–Einstein statistics, and the structure is frozen at every temperature. Anharmonicity, the long free paths of sound waves, any electrons' heat and a film's interfaces are left out.", "known_error": "It usually reads low, and it failed its check on films. For about 55 bulk oxide glasses at room temperature, it gave a median 0.8 of the measured value, and 0.65 to 1.1 for eight in ten. About a quarter of those were measured as diffusivities, which we multiplied by our own heat capacities. For 19 oxide and nitride films the median was 0.8 too, but that range was 0.5 to 1.6, and it predicted the changes between one laboratory's films no better than assuming none. In–Zn and In–Ga–Zn oxides read 0.45 to 0.75, and no oxide of Hf or Zr could be checked. Other temperatures are nearly unchecked, and the cold values can be much lower still, as Si₃N₄'s was at 100 K.", "at_300_k_w_per_m_k": 0.822, "along_x_y_and_z_at_300_k_w_per_m_k": [0.848, 0.787, 0.832], "by_temperature_w_per_m_k": {"100 K": 0.392, "150 K": 0.548, "200 K": 0.669, "250 K": 0.758, "300 K": 0.822, "400 K": 0.905, "500 K": 0.951, "600 K": 0.979}}, "dielectric_response": {"method": "Perturbation theory in r²SCAN+rVV10 by our DFT code, on a shifted 2×2×2 mesh, with the ions' part from the harmonic modes at Γ. One soft mode can dominate that part in a cell.", "known_error": "These weren't themselves checked against measurements. In 356 oxide cells both constants were a median 2% above those of a method in VASP, whose static constant erred by about 25% against measured oxides. That one was 1.6 to 1.8 times too high for five of nine films with much La or Zr, and only 0.4 to 0.6 of the four highest measured constants, those of Nb₂O₅, SrTa₂O₆, LaLuO₃ and a bismuth borate.", "electronic_dielectric_constant": 4.55, "static_dielectric_constant": 22.5, "mean_born_charges_e": {"Hf": 5.13, "Nb": 5.93, "O": -2.5}}, "run_times": ["r²SCAN+rVV10 relaxation, perturbation theory with a field and Allen–Feldman sums in our DFT code (104 atoms): 863 s on 16 vCPUs (AMD EPYC)."]}